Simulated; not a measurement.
{"formula": "V2O5", "space_group": "Pnma", "property": "point defect", "of": {"defect": "Mo on V's site", "site": ["V", "4c", 0.374, 0.25, 0.0168]}, "method": {"name": "HSE06 supercell at one k-point, with the atoms held where r²SCAN+rVV10 left them after a search in PBEsol, and corrected for its size", "program": "VASP 6.6.1, with our DFT code for the band gap and the permittivities, and pydefect 0.10.1 for the correction", "known_error": "Twenty donors' levels were 0.13 eV from measured ones on average, but the eight deeper than 0.1 eV were 0.3 off and the worst 1.2."}, "notes": ["Where Mo has a partly filled d or f shell, its levels are less sure, since its structures and spins are r²SCAN's, and a hybrid too can misplace such a shell.", "Only the nearest neighbours are listed, so longer bonds may be left out.", "In such a compound of V, HSE06's gap may be too wide as well as too narrow, and the levels' depths err with it.", "The remaining notes are on the crystal's structure and ground state.", "In our tests on thirteen oxides of pentavalent V, the gap in r²SCAN was from 13% narrower than the measured one to 30% wider, and more often wider."], "caution": "Some of these results are doubtful; see the notes after them.", "structure": {"cell": {"a": 9.897, "b": 3.555, "c": 9.849}, "sites": [["V", "4c", 0.0703, 0.25, 0.1064], ["V", "4c", 0.374, 0.25, 0.0168], ["O", "4c", 0.0711, 0.25, 0.5372], ["O", "4c", 0.2441, 0.25, 0.1437], ["O", "4c", 0.2882, 0.25, 0.8826], ["O", "4c", 0.4359, 0.25, 0.544], ["O", "4c", 0.4955, 0.25, 0.2523]], "relaxed_in": "r²SCAN+rVV10", "starting_structure": "a calculated one from the Materials Project"}, "values": {"host_band_gap_eV": 3.56, "stable_charges": [1, 0], "transition_levels": [{"charges": "+1/0", "above_valence_band_eV": 2.68, "below_conduction_band_eV": 0.88}]}, "ground_state": {"method": "r²SCAN+rVV10", "program": "our DFT code", "energy_above_hull_meV_per_atom": 26, "magnetic_order": "none"}, "notes_on_the_results": {"notes": ["Charges from +1 to −1 were calculated, in a supercell of 84 atoms whose images lie 9.8 Å apart. There, at one mean-value k-point, away from Γ, VASP relaxed nine defect structures with PBEsol, and then, with r²SCAN+rVV10, the best at each charge that the defect held. A relaxation stops, often at its first step in the second functional, once it is predicted to gain under 4 meV more in the first or 8 meV in the second, and that gain is counted. One that runs out of steps may have up to 50 meV left. The size correction (after Kumagai and Oba) uses a static permittivity of 7 to 21 by axis. Of two sites it is on the one that is lowest at a charge of +1, by 0.24 eV in PBEsol. Its other charges were started only there, and on another site its levels may differ.", "VASP then ran HSE06 on two of the defect's structures and on the perfect cell, with the atoms held. Those are the states that were stable in r²SCAN or might become so, and the hybrid hasn't tested any other charge. The valence-band top is the perfect cell's highest level, moved by r²SCAN's step from its k-point to the true top, and the gap of 3.6 eV is HSE06's by our DFT code.", "As the Fermi level rises through the gap, the defect's charge goes from +1 to 0. (+1/0) lies 2.68 eV above the valence-band top and 0.88 eV below the conduction-band bottom. No negative state was found to be stable in the gap.", "Counting from the valence-band top, the study from r²SCAN+rVV10's energies, in the same gap, has (+1/0) at 2.65 eV.", "At a charge of +1, it has 4 O at 1.66 to 1.88 Å, where V had 4 O at 1.57 to 1.87 Å. At a charge of 0, with one unpaired electron and 62% of the atoms' spin on one V, it has 4 O at 1.67 to 1.90 Å, where V had 4 O at 1.57 to 1.87 Å.", "At a charge of 0, HSE06 leaves a force of 2.2 eV/Å, net of any in the perfect cell, on an atom, so that state might gain up to some tenths of an eV by relaxing.", "The remaining notes are on the crystal's structure and ground state.", "The crystal lies 26 meV per atom above another structure of this formula, one from our own calculations in space group P4/n."]}, "run_times": {"this_property": ["Our DFT code, r²SCAN single point (28 atoms, 32 k-points): 16 s on 4 vCPUs (AMD EPYC).", "Our DFT code, r²SCAN single point (28 atoms, 108 k-points): 9 s on 16 vCPUs (AMD EPYC).", "Our DFT code, r²SCAN single point with band energies, 3 runs (28 atoms, 32 k-points): from 8 s (bands at 30 k-points) to 13 s (bands at 67 k-points) on 16 vCPUs (AMD EPYC), summing to 29 s.", "Our DFT code, r²SCAN single point with band energies (28 atoms, 72 k-points, bands at 4 k-points): 19 s on 4 vCPUs (AMD EPYC).", "Our DFT code, HSE06 single point with band energies (28 atoms, 32 k-points, bands at 2 k-points): 3.0 min on 16 vCPUs (AMD EPYC).", "Our DFT code, r²SCAN DFPT Γ-point phonons, permittivity and Born charges with their ground state (28 atoms, 40 k-points, further k-points of its own for the field's response): 83 s on 16 vCPUs (AMD EPYC).", "pydefect, finite-size charge corrections, 10 runs: 2 to 3 s each on 4 vCPUs, summing to 22 s.", "Its runs, timed or not, include those on the perfect crystal, and the semilocal search for the defect's structures."]}}